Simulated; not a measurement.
{"formula": "TbZnSn", "space_group": "P6_3/mmc", "property": "electron–phonon coupling and superconductivity", "method": {"name": "Harmonic phonons and their coupling to the electrons by linear response in r²SCAN, without spin–orbit coupling, and then the isotropic Eliashberg equations, with an assumed μ* of 0.13, the conventional value (arXiv:cond-mat/9604124), which we take at the phonons' root mean square energy", "program": "our DFT code", "known_error": "In our tests on 39 superconductors it gave 0.3 to 5.5 times the measured transition temperature, and typically 1.3 times, on 20 its λ was typically 1.5 times the value inferred from experiment, and a few metals that hardly superconduct, or don't, got transitions of up to 12 K, but no crystal in those tests has 4f moments."}, "notes": ["The mesh of phonons stands for a supercell 13 Å wide. The electrons' smearing of 0.4 eV, with which the phonons were calculated, can hide a weak charge-density wave. For the sums over the Fermi surface, the phonons and their coupling were interpolated onto a much denser mesh.", "The 4f moments of Tb, which would break the pairs and could remove any transition, are left out.", "A transition temperature of zero means that none was found down to 0.1 K.", "The remaining notes are on the crystal's structure and ground state.", "Tb is calculated as trivalent, with its 4f electrons held in the core, so their moment and levels are left out. Its PAW file is pslibrary's, regenerated with an added f projector that was set by agreement with VASP.", "The ground state's values with spin–orbit coupling are our DFT code's without it, plus the changes that VASP finds in r²SCAN, since our DFT code can't add it with our PAW files that hold 4f electrons in the core."], "caution": "Some of these results are doubtful; see the notes after them.", "values": {"electron_phonon_coupling_lambda": 0.13, "lambda_by_the_element_that_moves": {"Tb": 0.05, "Zn": 0.04, "Sn": 0.05}, "three_lowest_branches_share_of_lambda_percent": 10, "most_strongly_coupled_share_of_the_zone_that_gives_half_of_lambda_percent": 34, "superconducting_temperature_without_4f_moments_K": 0.0, "superconducting_temperature_at_other_mu_star_without_4f_moments_K": {"0.10": 0, "0.16": 0}, "superconducting_temperature_anisotropic_without_4f_moments_K": 0.0, "sommerfeld_coefficient_with_phonon_enhancement_mJ_per_K2_per_mol_of_formula_units": 1.2, "states_of_both_spins_at_fermi_level_per_eV_per_atom": 0.15, "plasma_energy_eV": 2.3, "root_mean_square_fermi_speed_1e6_m_per_s": 0.56, "coupling_weighted_logarithmic_mean_phonon_energy_meV": 13, "coupling_weighted_root_mean_square_phonon_energy_meV": 15, "lambda_times_mean_square_phonon_energy_meV2": 29, "phonon_energy_below_which_half_of_lambda_lies_meV": 14, "highest_phonon_energy_meV": 25}, "structure": {"cell": {"a": 4.46, "c": 16.099}, "sites": [["Tb", "2a", 0, 0, 0], ["Tb", "2b", 0, 0, 0.25], ["Zn", "4f", "1/3", "2/3", 0.161], ["Sn", "4f", "1/3", "2/3", 0.6146]], "relaxed_in": "r²SCAN", "starting_structure": "a calculated one from the Materials Project"}, "ground_state": {"method": "r²SCAN", "program": "our DFT code", "energy_above_hull_meV_per_atom": 0, "magnetic_order_without_4f_moments": "none"}, "notes_on_the_results": {"notes": ["With an eighth of the points on the mesh for the Fermi surface, λ comes out within 1%. The full mesh's density of states is within 3% of the converged one. The phonons' own mesh wasn't refined. The phonons were calculated directly at none of the wavevectors that would double the primitive cell, so an instability there could be missed."]}, "run_times": {"this_property": ["Our DFT code, r²SCAN single point, 2 runs (12 atoms): 6 s (50 k-points) and 21 s (363 k-points) on 4 vCPUs (Intel Xeon).", "Our DFT code, r²SCAN relaxation (12 atoms, 243 k-points, 2 steps): 7 s on 16 vCPUs (Intel Xeon).", "Our DFT code, r²SCAN DFPT electron–phonon coupling with its ground state, Boltzmann resistivity and Eliashberg equations (12 atoms, 72 k-points, 9-point q-mesh, 1,944-point fine k- and q-mesh): 38 min on 60 vCPUs (Intel Xeon).", "Together these used 38 vCPU-hours."]}}